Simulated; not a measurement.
{"formula": "Rh2Zr2O7", "space_group": "Fd-3m", "property": "band gap", "method": {"name": "HSE06, without phonons or spin–orbit coupling, but for the values that name the coupling", "program": "dft", "known_error": "In our tests on 13 compounds of Ru, Rh or Os without moments, to which it gave under 2.3 eV, HSE06's gap was always wider than the measured one, by 0.35 eV on average."}, "notes": ["If this gap lies between the filled and the empty d levels of Rh, excitations within that shell can absorb light far below it."], "values": {"band_gap_eV": 2.92, "gap_type": "indirect", "valence_top_at": "X", "conduction_bottom_at": "Γ", "least_direct_gap_eV": 3.25, "least_direct_gap_at": "Γ", "band_gap_with_spin_orbit_eV": 2.88}, "structure": {"origin_choice": 2, "cell": {"a": 9.869}, "sites": [["Rh", "16c", 0, 0, 0], ["Zr", "16d", 0.5, 0.5, 0.5], ["O", "8b", 0.375, 0.375, 0.375], ["O", "48f", 0.3573, 0.125, 0.125]], "relaxed_in": "r²SCAN", "starting_structure": "a calculated one from the Alexandria database"}, "ground_state": {"method": "r²SCAN", "program": "dft", "energy_above_hull_meV_per_atom": 79, "band_gap_eV": 1.41, "magnetic_order": "none"}, "notes_on_the_results": {"notes": ["The gap with spin–orbit coupling is HSE06's, less the 0.04 eV that the coupling takes from the gap in r²SCAN on this structure."]}, "run_times": {"this_property": ["HSE06 single point (22 atoms, 4×4×4 k-mesh): 15 s on 16 vCPUs (AMD EPYC).", "r²SCAN+SOC single point with band energies (22 atoms, 4×4×4 k-mesh, with a search for the band edges over many further k-points): 10 s on 16 vCPUs (AMD EPYC).", "Together these used 6.7 vCPU-minutes.", "Of these, the runs added for a study of the band edges with spin–orbit coupling (methods run: r²SCAN+SOC) used 2.7 vCPU-minutes.", "A calculation may also rest on runs that weren't added for it."]}}